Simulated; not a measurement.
{"formula": "ScPtZn", "space_group": "Cmcm", "property": "dilute substitutional solute", "of": {"solute": "Ru"}, "method": {"name": "r²SCAN supercell, relaxed in a fixed cell and corrected for its strain", "program": "dft", "known_error": "In pure non-magnetic metals, plain r²SCAN missed 22 measured heats of solution by 0.13 eV on average and up to 0.5, 32 changes of volume by 0.6 Å³ and up to 3.8, with transition metals' the worst, and 18 bindings with a vacancy by 0.07 eV and up to 0.2, and all three heats at saturation were 0.3 to 0.7 eV too high; no compound was checked."}, "notes": ["One atom of Ru took the place of one of Pt or Zn or Sc in a supercell of 48 atoms that repeats every 10.0 Å, and the atoms were relaxed in the fixed cell. Each of three unlike sites was calculated.", "The values leave out spin–orbit coupling."], "caution": "The crystal's structure or ground state is in some doubt; see the notes after the results.", "values": {"replaces": "Pt", "heat_of_solution_from_its_element_eV": -0.35, "chemical_potential_of_the_replaced_atom_for_that_heat_from_its_element_eV": -2.18, "heat_of_solution_at_saturation_eV": 0.32, "change_of_volume_Å3_per_solute_atom": -1.7}, "structure": {"cell": {"a": 4.232, "b": 9.251, "c": 5.241}, "sites": [["Sc", "4c", 0, 0.29, 0.25], ["Pt", "4c", 0, 0.599, 0.25], ["Zn", "4a", 0, 0, 0]], "relaxed_in": "r²SCAN", "starting_structure": "a calculated one from the Materials Project"}, "ground_state": {"method": "r²SCAN", "program": "dft", "energy_above_hull_meV_per_atom": 0, "magnetic_order": "none"}, "notes_on_the_results": {"notes": ["Its heat of solution on Pt is −0.35 eV, counted from hcp Ru (space group P6_3/mmc), so dissolving it gives off heat. That is for the growth of the host that favours the solute most, with a chemical potential, counted from the element at 0 K, of −2.18 eV for Pt, in equilibrium with solid ScZn₂ (structure by analogy) and solid Sc₃Pt₂Zn (structure by analogy). The heat would be 0.83 eV on Zn and 1.57 eV on Sc, in the growth that favours each. So those differences needn't be site preferences. The Ru prefers the site of Pt to that of Zn by 1.23 eV where the host is grown poorest in Pt, the site of Pt to that of Zn by 0.15 eV where it is poorest in Zn, and the site of Pt to that of Zn by 0.35 eV where it is poorest in Sc. At saturation the heat on Pt is 0.32 eV, with chemical potentials, counted from the elements at 0 K, of −0.07 eV for Ru and −1.58 eV for Pt, in equilibrium with solid Sc₂RuPt from Alexandria and solid ScRuZn₂ from Alexandria. That heat depends on how stable solid Sc₂RuPt and solid ScRuZn₂ really are, for which only a predicted structure was used. The higher the heat at saturation, the less dissolves.", "With the Ru on Pt, relaxing moves the nearest atoms: 4 Zn by 0.02 Å inwards; 5 Sc by 0.05 Å inwards on average. The Ru ends 0.07 Å off the site, and as nearest neighbours has 4 Zn at 2.61 Å and 5 Sc at 2.72 to 2.82 Å. By the cell's stress and the host's bulk modulus, each atom of Ru would shrink the crystal by 1.7 Å³, or 10% of a mean atom's volume. The Ru has next to no moment.", "On Zn the Ru would change the volume by +0.1 Å³, has next to no moment, and has 2 Zn at 2.57 Å, 4 Pt at 2.73 Å and 2 Sc at 2.89 Å. On Sc it would change the volume by −7.6 Å³, has a moment of 1.26 μB, and has 5 Pt at 2.73 to 2.86 Å and 6 Zn at 2.87 to 3.14 Å.", "No site between the atoms was calculated. Each cell was relaxed again after the Ru had been pushed 0.3 Å off its place, so that no symmetry could hold it. That gained no more than 0.02 eV. A lower form may still have been missed. Zero-point motion and the entropy of vibrations are left out.", "The remaining notes are on the crystal's structure and ground state.", "Learned potentials relaxed some other structures of this formula and put them higher, and DFT didn't calculate them, so one may still be lower."]}, "run_times": {"this_property": ["Choice of a supercell: 3 s on 16 vCPUs (AMD EPYC).", "r²SCAN single point, 9 runs: from 33 s (6 atoms, 1,728 k-points) to 5.0 min (48 atoms, 6×6×6 k-mesh, spin-polarised) on 16 vCPUs (AMD EPYC), summing to 12 min.", "r²SCAN relaxation in a fixed cell, 10 runs (48 atoms, 3×3×3 k-mesh): from 23 s (4 steps) to 3.1 min (spin-polarised, 6 steps) on 16 vCPUs (AMD EPYC), summing to 11 min.", "Together these used 6.4 vCPU-hours.", "Its runs, timed or not, include those on the perfect crystal, but not any shared ones behind its elements' energies and its competing phases."]}}